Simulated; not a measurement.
{"formula": "RbPd2O3", "space_group": "R-3m", "property": "band gap", "method": {"name": "HSE06, without phonons or spin–orbit coupling, but for the values that name the coupling", "program": "dft", "known_error": "We have no test on such crystals, and in our tests on nine compounds of Pd, Pt or Ir without moments, none an oxide, fluoride or chloride, HSE06 missed the measured gap by 0.3 eV on average, either way."}, "notes": ["The change that spin–orbit coupling makes to the gap is from HSE06 made self-consistent with it.", "Coordinates of k are in the reciprocal axes of the conventional cell."], "structure": {"cell": {"a": 6.157, "c": 19.263}, "sites": [["Rb", "6c", 0, 0, 0.1703], ["Pd", "3a", 0, 0, 0], ["Pd", "9e", 0.5, 0, 0], ["O", "18h", 0.1666, 0.8334, 0.7181]], "relaxed_in": "r²SCAN", "starting_structure": "a calculated one, made by putting other elements into a structure from the Materials Project or the Crystallography Open Database and relaxing it with the learned potential PET-OMat"}, "values": {"band_gap_eV": 1.87, "gap_type": "indirect", "valence_top_at": "Γ", "conduction_bottom_at": "zone-boundary point k = (0.5, 0, 0.5)", "least_direct_gap_eV": 2.15, "least_direct_gap_at": "zone-boundary point k = (0.5, 0, 0.5)", "band_gap_with_spin_orbit_eV": 1.75, "least_direct_gap_with_spin_orbit_eV": 2.14}, "ground_state": {"method": "r²SCAN", "program": "dft", "energy_above_hull_meV_per_atom": 0, "band_gap_eV": 0.7, "magnetic_order": "none"}, "run_times": {"this_property": ["HSE06 single point with band energies (12 atoms, 108 k-points, bands at 4 k-points): 47 s on 16 vCPUs (Intel Xeon).", "r²SCAN+SOC single point with band energies (12 atoms, 4×4×4 k-mesh, with a search for the band edges over many further k-points): 6 s on 16 vCPUs (AMD EPYC).", "HSE06+SOC single point with band energies (12 atoms, 108 k-points, bands at 3 k-points): 4.0 min on 32 vCPUs (Intel Xeon).", "Together these used 2.3 vCPU-hours."]}}